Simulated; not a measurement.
{"formula": "CdInSnBr5", "space_group": "C2/c", "property": "Bader charges", "method": {"name": "r²SCAN+rVV10, with Bader's analysis of the density", "program": "our DFT code", "known_error": "In our tests on over 100 crystals, our DFT code's and VASP's mean charges of an element differed by 0.01 e in the median, and by about 0.3 e at most, in perchlorates, where our DFT code's match a calculation with all the electrons."}, "notes": ["A Bader charge is not an oxidation state: in a salt it's usually smaller, and in an alloy it also counts how the atoms share the space.", "Our own script averages the atoms' charges, and gives any maximum of the density on a bond between two like atoms of a non-metal or metalloid to those atoms.", "The values leave out spin–orbit coupling.", "The remaining notes are on the crystal's structure and ground state.", "The gap of a halide in r²SCAN+rVV10 is typically 25 to 35% too narrow, by our tests."], "values": {"mean_charges_e": {"Cd": 1.03, "In": 0.77, "Sn": 1.21, "Br": -0.6}, "mean_basin_volumes_Å3": {"Cd": 21.4, "In": 33.5, "Sn": 23.8, "Br": 40.1}}, "structure": {"cell": {"a": 9.389, "b": 12.614, "c": 10.25, "beta": 112.35}, "sites": [["Cd", "4e", 0, 0.3239, 0.25], ["In", "4e", 0, 0.6505, 0.25], ["Sn", "4a", 0, 0, 0], ["Br", "4e", 0, 0.8954, 0.25], ["Br", "8f", 0.1385, 0.2096, 0.1217], ["Br", "8f", 0.1815, 0.4319, 0.468]], "relaxed_in": "r²SCAN+rVV10", "starting_structure": "a calculated one from the Alexandria database"}, "ground_state": {"method": "r²SCAN+rVV10", "program": "our DFT code", "energy_above_hull_meV_per_atom": 89, "magnetic_order": "none"}, "run_times": {"this_property": ["Our DFT code, r²SCAN+rVV10 single point with Bader charges (16 atoms, 84 k-points): 20 s on 16 vCPUs (Intel Xeon)."]}}